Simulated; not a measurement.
{"material": "Pt₃Sn(111) on MgO(001) (rock salt structure)", "family": "metal films on oxides and halides", "design": {"metal": "Pt3Sn(111)", "substrate": "MgO(001)"}, "interface": "Pt₃Sn(111) on MgO(001) (rock salt structure)", "metal_structure": "L1₂", "model": "A clean film on a clean face, at 0 K. It is strained to a common cell with at least six of its atoms to a layer, and never to a smaller one or a multiple of that, even where the two lattices match, so it usually meets the face at many different sites. The work of adhesion is the work to part them, or twice the metal's surface energy if that is less. The contact angle follows from it by the Young–Dupré equation.", "method": "r²SCAN+rVV10 with PAW at 450 eV, in the DFT code. The learned potential PET-MAD searched for the face's reconstruction and the film's placing, and DFT relaxed the lowest that it found, with the ceramic's lower half held and the film's outer layers rigid. There is no dipole correction. Each material's crystal and surface energy, and an insulator's band edges, were calculated once beforehand, and aren't among this design's timed runs.", "check_against_measurements": {"summary": "The work of adhesion was compared with published wetting, mostly read at second hand (Harding 1970, Ogino 1973, Li 1992, Gladkikh 2015, and others). Nearly all is of liquid drops, whose works were divided by 0.78, the median ratio of the liquids' measured tensions to the calculated surface energies. On 46 pairs, changes were 0.73 J/m² off, against 0.84 for predicting none, but changes of substrate alone were no better than predicting none, and Fe, Co and Ni on silica came out about 1 J/m² too low. So the least change is supported only for a change of metal. A single contact angle, fitted to all pairs, does better, at 0.60. Pairs that reacted in the laboratory were left out, though some are allowed here, such as Ti on MgO. The angle was not scored, and the height and the barrier are unchecked. Three pairs that were found later, on Y₂O₃ and BaTiO₃, were missed by 0.4 to 0.6 J/m², and leave those figures nearly as they are. Only 16 of the listed crystals were compared, so the rest are unchecked, as are films of Sb, Bi and compounds.", "properties": {"work of adhesion": {"bar": "missed, with an error in a change of 0.73 J/m² where at most 0.45 was allowed, and 73% of signs right where 80% were needed", "least_change_taken_as_resolved": "0.8 J/m²"}}, "failed": {"a work of adhesion's change between two substrates": "an error in a change of 0.68 J/m², against a bar of 0.45 and 0.60 for predicting no change"}}, "known_limit": "The work to part is the strained film's, while the metal's surface energy is the unstrained one. The contact angle, the cap on the work of adhesion and any interface energy therefore mix the two, and may be biased where the strain changes the film's area by over 5%, as it does in this cell. The size of that bias wasn't calculated.", "warnings": ["The film is perfectly ordered, and none of its elements is let gather at a face. Its contact angle is only formal."], "work_of_adhesion_J_per_m2": 0.85, "work_to_part_J_per_m2": 0.85, "work_to_part_before_sides_relax_J_per_m2": 1.07, "work_to_part_by_PET_MAD_J_per_m2": 0.48, "given_back_as_sides_relax_J_per_m2": {"film": 0.08, "ceramic": 0.14}, "contact_angle_degrees": 120, "metal_surface_energy_J_per_m2": 1.71, "ceramic_surface_energy_mean_of_both_faces_J_per_m2": 1.26, "first_layer_above_highest_ceramic_atom_angstrom": 2.58, "first_layer_to_nearest_ceramic_atom": {"Pt–O": {"least_angstrom": 2.55, "mean_angstrom": 3.16, "film_atoms": 9, "film_atoms_near_the_least": 2, "near_means_within_angstrom": 0.35}, "Pt–Mg": {"least_angstrom": 2.86, "mean_angstrom": 2.98, "film_atoms": 9, "film_atoms_near_the_least": 9, "near_means_within_angstrom": 0.35}, "Sn–O": {"least_angstrom": 2.37, "mean_angstrom": 2.65, "film_atoms": 3, "film_atoms_near_the_least": 2, "near_means_within_angstrom": 0.35}, "Sn–Mg": {"least_angstrom": 3.16, "mean_angstrom": 3.19, "film_atoms": 3, "film_atoms_near_the_least": 3, "near_means_within_angstrom": 0.35}}, "in_the_top_angstrom_of_a_cell_of_the_bare_face": "1 O and 1 Mg", "area_angstrom2": 88.0, "film_principal_strains": [0.0463, 0.0068], "angle_as_laid_between_film_shortest_in_plane_bond_and_face_shortest_repeat_degrees": 0.0, "k_mesh": [4, 2, 1], "electron_barrier_with_HSE06_edges_eV": 3.98, "ceramic_HSE06_gap_on_its_mesh_eV": 6.61, "barrier_range_over_the_middle_atoms_eV": 0.4, "barrier_definition": "The bulk's HSE06 conduction edge, lined up on the electrostatic potential at the slab's middle atoms, less the slab's r²SCAN+rVV10 Fermi level. The range is the span of those atoms' line-ups. That span is between single sites of a thin, relaxed slab, and isn't the mean's error. In 173 test designs the innermost atoms alone moved the mean by at most about 0.25 eV.", "bulk_HSE06_and_r2SCAN_edges_seconds_on_16_CPUs": 3, "crystals": ["Pt₃Sn is indexed in Pm-3m, with a = 4.010 Å, as DFT relaxed it. It started from the Crystallography Open Database's entry 1523555, which PET-MAD relaxed first."], "structure_relaxed_by_PET_MAD": {"cell_angstrom": [[-5.933, 0.0, 0.0], [-2.966, -14.832, 0.0], [0.0, 0.0, 27.054]], "elements": ["O", "O", "O", "O", "O", "O", "O", "O", "O", "O", "Mg", "Mg", "Mg", "Mg", "Mg", "Mg", "Mg", "Mg", "Mg", "Mg", "O", "O", "O", "O", "O", "O", "O", "O", "O", "O", "Mg", "Mg", "Mg", "Mg", "Mg", "Mg", "Mg", "Mg", "Mg", "Mg", "O", "O", "O", "O", "O", "O", "O", "O", "O", "O", "Mg", "Mg", "Mg", "Mg", "Mg", "Mg", "Mg", "Mg", "Mg", "Mg", "O", "O", "O", "O", "O", "O", "O", "O", "O", "O", "Mg", "Mg", "Mg", "Mg", "Mg", "Mg", "Mg", "Mg", "Mg", "Mg", "Pt", "Pt", "Pt", "Pt", "Pt", "Pt", "Pt", "Pt", "Pt", "Sn", "Sn", "Sn", "Pt", "Pt", "Pt", "Pt", "Pt", "Pt", "Pt", "Pt", "Pt", "Sn", "Sn", "Sn", "Pt", "Pt", "Pt", "Pt", "Pt", "Pt", "Pt", "Pt", "Pt", "Sn", "Sn", "Sn", "Pt", "Pt", "Pt", "Pt", "Pt", "Pt", "Pt", "Pt", "Pt", "Sn", "Sn", "Sn"], "positions_angstrom": [[-4.45, -10.383, 5.5], [-4.45, -7.416, 5.5], [-4.45, -4.45, 5.5], [-4.45, -1.483, 5.5], [-7.416, -10.383, 5.5], [-1.483, -7.416, 5.5], [-1.483, -4.45, 5.5], [-1.483, -1.483, 5.5], [-4.45, -13.349, 5.5], [-7.416, -13.349, 5.5], [-5.933, -11.866, 5.54], [-5.933, -8.9, 5.54], [-5.933, -5.933, 5.54], [-5.933, -2.967, 5.54], [-2.966, -11.866, 5.54], [-2.966, -8.9, 5.54], [-2.966, -5.933, 5.54], [-2.966, -2.967, 5.54], [-2.966, -0.0, 5.54], [-0.0, -0.0, 5.54], [-5.933, -11.866, 7.622], [-5.933, -8.899, 7.622], [-5.933, -5.933, 7.622], [-5.933, -2.966, 7.622], [-2.966, -11.866, 7.622], [-2.966, -8.899, 7.622], [-2.966, -5.933, 7.622], [-2.966, -2.966, 7.622], [-2.966, 0.0, 7.622], [0.0, 0.0, 7.622], [-4.45, -10.383, 7.622], [-4.45, -7.416, 7.622], [-4.45, -4.45, 7.622], [-4.45, -1.483, 7.622], [-7.416, -10.383, 7.622], [-1.483, -7.416, 7.622], [-1.483, -4.45, 7.622], [-1.483, -1.483, 7.622], [-4.45, -13.349, 7.622], [-7.416, -13.349, 7.622], [-4.445, -10.369, 9.729], [-4.447, -7.422, 9.717], [-4.451, -4.444, 9.717], [-4.452, -1.496, 9.726], [-7.419, -10.369, 9.731], [-1.485, -7.422, 9.718], [-1.479, -4.444, 9.715], [-1.478, -1.495, 9.726], [-4.445, -13.348, 9.702], [-7.415, -13.348, 9.7], [-5.93, -11.866, 9.736], [-5.935, -8.901, 9.741], [-5.932, -5.929, 9.723], [-5.932, -2.968, 9.745], [-2.965, -11.859, 9.731], [-2.966, -8.898, 9.746], [-2.965, -5.936, 9.722], [-2.967, -2.964, 9.738], [-2.964, 0.0, 9.735], [0.001, -0.005, 9.726], [-5.926, -11.884, 11.796], [-5.931, -8.886, 11.837], [-5.928, -5.922, 11.783], [-5.936, -2.999, 11.917], [-2.96, -11.861, 11.798], [-2.975, -8.87, 11.925], [-2.959, -5.942, 11.775], [-2.963, -2.973, 11.825], [-2.964, 0.016, 11.801], [0.007, -0.002, 11.777], [-4.461, -10.404, 11.89], [-4.472, -7.382, 11.847], [-4.419, -4.478, 11.864], [-4.432, -1.463, 11.89], [-7.394, -10.402, 11.902], [-1.46, -7.385, 11.867], [-1.509, -4.48, 11.849], [-1.489, -1.461, 11.882], [-4.429, -13.352, 11.836], [-7.433, -13.352, 11.817], [-1.421, -5.696, 14.713], [-4.562, -0.889, 14.81], [-4.577, -10.811, 14.822], [-6.286, -8.422, 14.614], [-3.286, -3.48, 14.648], [-3.249, -13.378, 14.75], [-4.463, -6.234, 14.71], [-1.619, -1.126, 14.794], [-7.55, -11.045, 14.777], [-3.058, -8.567, 14.523], [-6.006, -3.343, 14.51], [-6.018, -13.377, 14.758], [-4.597, -7.786, 16.989], [-1.6, -2.853, 16.979], [-7.551, -12.702, 17.022], [-3.044, -10.155, 17.023], [-5.938, -5.244, 17.003], [-3.051, -0.292, 17.045], [-1.655, -7.622, 16.939], [-4.599, -2.745, 16.99], [-4.609, -12.598, 17.034], [-6.125, -10.107, 16.921], [-3.089, -5.204, 16.841], [-0.162, -0.262, 16.959], [-7.52, -9.397, 19.239], [-4.553, -4.453, 19.239], [-4.553, -14.342, 19.239], [-3.07, -6.925, 19.239], [-6.036, -1.981, 19.239], [-6.036, -11.869, 19.239], [-4.553, -9.397, 19.239], [-1.587, -4.453, 19.239], [-7.52, -14.342, 19.239], [-6.037, -6.925, 19.239], [-3.07, -1.981, 19.239], [-3.07, -11.869, 19.239], [-1.587, -6.101, 21.554], [-4.553, -1.157, 21.554], [-4.553, -11.045, 21.554], [-6.036, -8.573, 21.554], [-3.07, -3.629, 21.554], [-3.07, -13.517, 21.554], [-4.553, -6.101, 21.554], [-1.587, -1.157, 21.554], [-7.52, -11.045, 21.554], [-3.07, -8.573, 21.554], [-6.036, -3.629, 21.554], [-6.036, -13.517, 21.554]]}, "structure_relaxed_by_DFT": {"cell_angstrom": [[-5.933, 0.0, 0.0], [-2.966, -14.832, 0.0], [0.0, 0.0, 27.054]], "elements": ["O", "O", "O", "O", "O", "O", "O", "O", "O", "O", "Mg", "Mg", "Mg", "Mg", "Mg", "Mg", "Mg", "Mg", "Mg", "Mg", "O", "O", "O", "O", "O", "O", "O", "O", "O", "O", "Mg", "Mg", "Mg", "Mg", "Mg", "Mg", "Mg", "Mg", "Mg", "Mg", "O", "O", "O", "O", "O", "O", "O", "O", "O", "O", "Mg", "Mg", "Mg", "Mg", "Mg", "Mg", "Mg", "Mg", "Mg", "Mg", "O", "O", "O", "O", "O", "O", "O", "O", "O", "O", "Mg", "Mg", "Mg", "Mg", "Mg", "Mg", "Mg", "Mg", "Mg", "Mg", "Pt", "Pt", "Pt", "Pt", "Pt", "Pt", "Pt", "Pt", "Pt", "Sn", "Sn", "Sn", "Pt", "Pt", "Pt", "Pt", "Pt", "Pt", "Pt", "Pt", "Pt", "Sn", "Sn", "Sn", "Pt", "Pt", "Pt", "Pt", "Pt", "Pt", "Pt", "Pt", "Pt", "Sn", "Sn", "Sn", "Pt", "Pt", "Pt", "Pt", "Pt", "Pt", "Pt", "Pt", "Pt", "Sn", "Sn", "Sn"], "positions_angstrom": [[-4.45, -10.383, 5.5], [-4.45, -7.416, 5.5], [-4.45, -4.45, 5.5], [-4.45, -1.483, 5.5], [-7.416, -10.383, 5.5], [-1.483, -7.416, 5.5], [-1.483, -4.45, 5.5], [-1.483, -1.483, 5.5], [-4.45, -13.349, 5.5], [-7.416, -13.349, 5.5], [-5.933, -11.866, 5.54], [-5.933, -8.9, 5.54], [-5.933, -5.933, 5.54], [-5.933, -2.967, 5.54], [-2.966, -11.866, 5.54], [-2.966, -8.9, 5.54], [-2.966, -5.933, 5.54], [-2.966, -2.967, 5.54], [-2.966, -0.0, 5.54], [0.0, -0.0, 5.54], [-5.933, -11.866, 7.622], [-5.933, -8.899, 7.622], [-5.933, -5.933, 7.622], [-5.933, -2.966, 7.622], [-2.966, -11.866, 7.622], [-2.966, -8.899, 7.622], [-2.966, -5.933, 7.622], [-2.966, -2.966, 7.622], [-2.966, 0.0, 7.622], [0.0, 0.0, 7.622], [-4.45, -10.383, 7.622], [-4.45, -7.416, 7.622], [-4.45, -4.45, 7.622], [-4.45, -1.483, 7.622], [-7.416, -10.383, 7.622], [-1.483, -7.416, 7.622], [-1.483, -4.45, 7.622], [-1.483, -1.483, 7.622], [-4.45, -13.349, 7.622], [-7.416, -13.349, 7.622], [-4.45, -10.356, 9.75], [-4.451, -7.43, 9.727], [-4.454, -4.437, 9.731], [-4.452, -1.513, 9.746], [-7.422, -10.356, 9.75], [-1.49, -7.43, 9.729], [-1.485, -4.436, 9.73], [-1.485, -1.513, 9.747], [-4.449, -13.348, 9.692], [-7.417, -13.347, 9.689], [-5.933, -11.869, 9.718], [-5.938, -8.903, 9.726], [-5.936, -5.929, 9.707], [-5.936, -2.967, 9.72], [-2.968, -11.86, 9.715], [-2.971, -8.902, 9.72], [-2.969, -5.938, 9.706], [-2.97, -2.964, 9.727], [-2.967, 0.003, 9.718], [-0.001, -0.004, 9.706], [-5.933, -11.896, 11.78], [-5.943, -8.874, 11.899], [-5.934, -5.92, 11.754], [-5.944, -3.012, 11.997], [-2.965, -11.863, 11.772], [-2.985, -8.857, 12.002], [-2.968, -5.95, 11.756], [-2.974, -2.992, 11.914], [-2.968, 0.021, 11.782], [0.002, 0.001, 11.737], [-4.471, -10.433, 11.891], [-4.484, -7.37, 11.825], [-4.427, -4.505, 11.833], [-4.438, -1.431, 11.88], [-7.398, -10.429, 11.889], [-1.464, -7.367, 11.832], [-1.516, -4.501, 11.832], [-1.494, -1.427, 11.882], [-4.425, -13.353, 11.787], [-7.444, -13.352, 11.774], [-1.388, -5.64, 14.622], [-4.555, -0.808, 14.722], [-4.546, -10.777, 14.751], [-6.253, -8.383, 14.429], [-3.246, -3.328, 14.426], [-3.219, -13.346, 14.645], [-4.395, -6.199, 14.618], [-1.521, -1.074, 14.716], [-7.467, -11.022, 14.709], [-3.025, -8.579, 14.373], [-5.964, -3.299, 14.349], [-5.97, -13.38, 14.639], [-4.567, -7.81, 16.826], [-1.572, -2.902, 16.815], [-7.524, -12.725, 16.885], [-2.985, -10.15, 16.907], [-5.884, -5.264, 16.886], [-2.999, -0.32, 16.932], [-1.595, -7.639, 16.767], [-4.533, -2.784, 16.807], [-4.561, -12.587, 16.912], [-6.07, -10.109, 16.857], [-3.044, -5.213, 16.749], [-0.108, -0.283, 16.901], [-7.468, -9.4, 19.1], [-4.501, -4.456, 19.1], [-4.501, -14.344, 19.1], [-3.018, -6.928, 19.1], [-5.984, -1.984, 19.1], [-5.984, -11.872, 19.1], [-4.501, -9.4, 19.1], [-1.535, -4.456, 19.1], [-7.468, -14.344, 19.1], [-5.984, -6.928, 19.1], [-3.018, -1.984, 19.1], [-3.018, -11.872, 19.1], [-1.535, -6.104, 21.415], [-4.501, -1.16, 21.415], [-4.501, -11.048, 21.415], [-5.984, -8.576, 21.415], [-3.018, -3.632, 21.415], [-3.018, -13.52, 21.415], [-4.501, -6.104, 21.415], [-1.535, -1.16, 21.415], [-7.468, -11.048, 21.415], [-3.018, -8.576, 21.415], [-5.984, -3.632, 21.415], [-5.984, -13.52, 21.415]]}, "run_times": ["search of a film's placings with PET-MAD (128 atoms): 130 s on 16 vCPUs (AMD EPYC).", "r²SCAN+rVV10 relaxation of a slab, 5 runs (48 to 128 atoms): 88 to 760 s each on 16 vCPUs (Intel Xeon).", "r²SCAN+rVV10 levels of a slab (128 atoms): 77 s on 16 vCPUs (AMD EPYC)."]}